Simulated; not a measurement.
{"formula": "VNi12Sn3", "space_group": "P4/mmm", "property": "optical response and colour of a metal", "method": {"name": "r²SCAN", "program": "dft", "known_error": "In our tests on 21 metals, its reflectance near 633 nm missed the measured one by 4 percentage points in the median, but by 19 to 28 in copper, TiN and AuAl₂, and in an earlier test by 38 in VN."}, "notes": ["The spectrum is that of independent particles, without local fields or spin–orbit coupling. The free electrons' damping isn't calculated, but taken as 0.1 eV. The transitions between bands are smeared by 0.1 eV, and their lifetimes, which would smooth peaks and dips, are left out.", "A reflectance is a flat surface's at normal incidence, and the colour is that of its mirror reflection in daylight. They and ε are means over polarisations. The film is free-standing and has that mean ε, and the sunlight is AM1.5G. The sphere is far smaller than the wavelength, and a value for a range is a mean over photon energy.", "The lowest plasmon is taken as the first energy at which ε₁ rises through zero with an ε₂ under 2, or under 5 if that zero is sharp. The strongest peak of energy loss can lie far higher. Over 8 eV ε₁ often grazes zero, so the plasmon can be many eV wide, and another zero could have counted. Its energy hasn't been tested against measurement."], "structure": {"cell": {"a": 3.655, "c": 14.507}, "sites": [["V", "1a", 0, 0, 0], ["Ni", "1c", 0.5, 0.5, 0], ["Ni", "1d", 0.5, 0.5, 0.5], ["Ni", "2h", 0.5, 0.5, 0.2424], ["Ni", "4i", 0, 0.5, 0.1127], ["Ni", "4i", 0, 0.5, 0.3716], ["Sn", "1b", 0, 0, 0.5], ["Sn", "2g", 0, 0, 0.2448]], "relaxed_in": "r²SCAN", "starting_structure": "a calculated one from the Alexandria database"}, "values": {"unscreened_plasma_energy_of_free_electrons_eV": 1.97, "least_unscreened_plasma_energy_over_polarisations_eV": 1.43, "polarisation_of_plasmon_and_onset": "across c", "lowest_plasmon_eV": 16.21, "interband_onset_eV": null, "reflectance_percent": {"450 nm": 57, "550 nm": 66, "633 nm": 67, "650 nm": 68}, "permittivity_at_633_nm": {"ε1": -11, "ε2": 26}, "interband_ε2": {"0.5 eV": 57, "0.75 eV": 75, "1 eV": 72, "1.25 eV": 65, "1.5 eV": 48, "2 eV": 25, "3 eV": 11, "5 eV": 8.0}, "plasmonic_quality_−ε1/ε2_at_633_nm": 0.44, "colour_CIELAB": {"L*": 85, "a*": -1, "b*": 7, "C*": 7}, "sunlight_absorbed_by_an_opaque_piece_percent": 34, "daylight_through_a_10_nm_film_percent": 20, "width_of_hyperbolic_range_eV": 0.0, "absorption_of_a_small_sphere_in_water_um2_per_um3": {"400 to 700 nm": 16, "700 to 1350 nm": 2.7}, "mean_interband_ε2_from_800_to_2500_nm": 66}, "ground_state": {"method": "r²SCAN", "program": "dft", "energy_above_hull_meV_per_atom": 5, "magnetic_order": "none"}, "notes_on_the_results": {"notes": ["The free electrons' plasma energy is 1.97 eV (2.2 across c and 1.4 along c). The plasmon is given for light polarised across c, where the crystal conducts best. That polarisation's ε₁ first rises through zero at 0.24 eV, but with an ε₂ of 65 that is too damped to count as a plasmon. The lowest zero that is sharp, or has little loss, is the plasmon at 16.21 eV.", "Up to 8 eV, the mean ε₂ of the transitions between bands has a local peak of 77 at 0.8 eV. For light polarised across c, the ε₂ of the transitions between bands is already over 1 at 0.3 eV, the lowest energy that is looked at, so no onset is given. A clear window, in which it stays under 1 just above the plasmon, is looked for only where the plasmon lies under 5 eV.", "At 633 nm, depending on the polarisation, it reflects 68% across c and 64% along c, a contrast of 4 points.", "The absorption of a small sphere of it in water has no strong, clear peak between 0.5 and 5 eV, but rises to 59 μm² per μm³ by 5 eV. The sphere's plasmon needs ε₁ near −3.5 and a small ε₂.", "From 4.68 eV to 4.87 eV, ε₁ is negative for one polarisation and positive for another, and that is the widest of several such stretches. But to count as hyperbolic it has to be larger in size than ε₂ in both, and no such range is 0.05 eV wide. Within that stretch it comes nearest at 4.74 eV, where ε is 0.29 + 7.5i across c and −0.30 + 7.5i along c."]}, "run_times": {"this_property": ["r²SCAN single point with independent-particle optics (16 atoms, 288 k-points, 267 bands, k·p interpolation between the k-points): 7.8 min on 4 vCPUs (Intel Xeon)."]}}